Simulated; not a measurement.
{"formula": "BaNd2CoO5", "space_group": "Immm", "property": "relaxed structure and formation energy", "method": {"name": "r²SCAN+U (U = 2.3 eV on Co)", "program": "our DFT code", "known_error": "On oxides and halides with a U in our tests, it missed measured formation enthalpies by 0.03 eV per atom and volumes by 1% on average. Its competing phases and elements may have used one too. Put on one zero, their energies agreed within 0.13 meV per atom in nine of ten, but about one magnetic run in fifty ended in another state."}, "notes": ["A learned potential took the relaxation's first steps, and DFT finished it. No distortion of lower symmetry was looked for, except any that an order of spins or orbitals brings, so the crystal may be unstable against one.", "The hull is built from a list of measured and predicted phases of these elements, in the same method. Most of those were relaxed by a learned potential and then loosely by DFT, which in a few left the potential's cell as it was.", "The energies of the metals with a U, and of O₂, F₂ and Cl₂, each have a shift that is fitted to measured formation enthalpies.", "A label such as O1 counts that element's sites, in the structure's order.", "The formation energy is relative to bcc Ba, double hcp Nd, Co's fitted energy and O₂'s fitted energy.", "Our list of phases has no other structure of this formula, so none was compared.", "Nd is calculated as trivalent, with its 4f electrons held in the core, so their moment and levels are left out. Its PAW file is pslibrary's, regenerated with an added f projector that was set by agreement with VASP.", "Holding 4f in the core leaves false steps in formation energy from one lanthanide to the next. In our tests against measurement, and relative to La₂O₃, the sesquioxides in plain r²SCAN are bound too weakly by 0.4 eV for each Pr, 0.25 for Nd and 0.1 for Sm, and too strongly by up to 0.1 for Tb to Er and 0.2 for Tm. Gd's and Lu's, with 4f in the valence, are 0.15 and 0.2 too weak on that scale. The steps are smaller in alloys. The energy above the hull mostly cancels these steps. A frozen 4f shell overstates the lanthanides' contraction. In our r²SCAN tests against measured cells, insulators' volumes were typically 2% too large with Pr or Nd and 1 to 2% too small with Dy to Tm, against 0.5% too large with Y, La or Lu.", "Its gap is called direct or indirect in the zone of the magnetic cell, which is twice as large as the crystal's primitive cell and folds its bands.", "In our tests on oxides, the gap in r²SCAN with a U missed measured ones by 0.5 eV on average, and was about as often too wide as too narrow.", "r²SCAN+U can choose the wrong magnetic order, or give one to a crystal that really has none."], "caution": "Some of these results are doubtful; see the notes after them.", "values": {"formation_energy_eV_per_atom": -3.015, "energy_above_hull_meV_per_atom": 0, "band_gap_eV": 2.22, "gap_is_direct": true, "least_direct_gap_eV": 2.22, "density_g_per_cm3": 6.94, "volume_Å3_per_atom": 15.01, "magnetic_order_without_4f_moments": "antiferromagnetic", "kind_of_order_is_decided_in_this_method": true, "net_moment_without_4f_moments_μB_per_formula_unit": 0.0, "dimensions_of_bonding": 3, "is_polar": false, "nearest_neighbours_Å": {"Co–O": 1.91, "Nd–O": 2.36, "Ba–O": 2.98}, "neighbours": {"Ba": "10 O (2 at 2.98 and 8 at 3.00 Å)", "Nd": "7 O (2 at 2.36, 1 at 2.41 and 4 at 2.49 Å)", "Co": "6 O (2 at 1.91 and 4 at 2.26 Å, the nearest two 180° apart) [CoO₆ octahedron, uneven bonds, angles 80 to 100°]", "O1": "2 Co at 1.91 Å (180° apart), 2 Nd at 2.41 Å and 2 Ba at 2.98 Å", "O2": "1 Co at 2.26 Å, 3 Nd (1 at 2.36 and 2 at 2.49 Å) and 2 Ba at 3.00 Å"}, "shortest_distances_of_other_pairs_Å": {"Nd–Co": 3.07, "Ba–Co": 3.54, "Nd–Nd": 3.71, "Ba–Ba": 3.82, "Co–Co": 3.82, "Ba–Nd": 3.83}, "lowest_mixture_of_other_formulas": [{"formula": "Nd2O3", "space_group": "Ia-3", "share_of_atoms": 0.556, "formation_energy_eV_per_atom": -3.705, "structure_is_from": "the Materials Project"}, {"formula": "BaCoO2", "space_group": "P3_121", "share_of_atoms": 0.444, "formation_energy_eV_per_atom": -2.089, "structure_is_from": "the Materials Project"}], "energy_above_that_mixture_meV_per_atom": -28}, "measured": ["Measured at an unlisted temperature: a = 3.808 Å, b = 5.956 Å and c = 11.800 Å (Mevs and Müller-Buschbaum, Journal of the Less Common Metals, 1989; COD 2002439). The relaxed volume is 1.0% larger. In the measured cell, the relaxed fractional coordinates put every atom within 0.01 Å of its measured place.", "Measured: volume 14.87 Å³/atom (diffraction)."], "structure": {"cell": {"a": 3.818, "b": 5.963, "c": 11.87}, "sites": [["Ba", "2a", 0, 0, 0], ["Nd", "4j", 0.5, 0, 0.2971], ["Co", "2c", 0.5, 0.5, 0], ["O", "2d", 0.5, 0, 0.5], ["O", "8l", 0, 0.2428, 0.3543]], "relaxed_in": "r²SCAN+U (U = 2.3 eV on Co)", "before_relaxation": {"source": "a measured one from the Crystallography Open Database", "space_group": "Immm", "cell": {"a": 3.808, "b": 5.956, "c": 11.8}, "sites": [["Ba", "2a", 0, 0, 0], ["Nd", "4j", 0.5, 0, 0.2969], ["Co", "2c", 0.5, 0.5, 0], ["O", "2d", 0.5, 0, 0.5], ["O", "8l", 0, 0.244, 0.354]]}}, "notes_on_the_results": {"notes": ["Through its 10 O, Ba shares faces with 2 Ba, 4 Nd and 4 Co, edges with 4 Nd, and corners with 2 Ba and 8 Nd. Through its 7 O, Nd shares faces with 2 Ba and 2 Co, edges with 2 Ba and 6 Nd, and corners with 4 Ba, 1 Nd and 2 Co. Through its 6 O, Co shares faces with 4 Ba and 4 Nd, and corners with 4 Nd and 2 Co (Co–O–Co 180°).", "The relaxed crystal is itself among the listed phases, one from the Materials Project, and the Materials Project or the COD lists a sample in its space group.", "Occupations of the d shells' natural orbitals, out of 1 for each spin, with U = 2.3 eV on Co: Co, majority 1.00 × 2, 0.99 × 2, 0.98 and minority 0.98 × 2, 0.18, 0.10, 0.07.", "The electrons with a U may settle in several states, and this is the lowest that a search found in this cell."]}, "run_times": {"relaxation_and_ground_state": ["Our DFT code, r²SCAN+U single point, 15 runs: from 6 s (9 atoms, 64 k-points, spin-polarised) to 37 s (18 atoms, 162 k-points, spin-polarised) on 4 vCPUs, summing to 4.2 min.", "Our DFT code, r²SCAN+U search for the lowest filling of the orbitals, 2 runs (spin-polarised, light settings): 8 s (18 atoms, 12 k-points) and 10 s (9 atoms, 16 k-points) on 4 vCPUs (Intel Xeon 6975P-C).", "Our DFT code, r²SCAN+U relaxation (9 atoms, 64 k-points, spin-polarised, 6 steps): 13 s on 4 vCPUs (Intel Xeon 6975P-C).", "Our DFT code, r²SCAN+U relaxation (18 atoms, 162 k-points, spin-polarised, 5 steps): 5 s on one H100 GPU.", "Our DFT code, r²SCAN+U single point with band energies, 2 runs (18 atoms, 162 k-points, spin-polarised): 42 s (bands at 25 k-points) and 3.7 min (bands at 107 k-points) on 4 vCPUs.", "Together these used 36 vCPU-minutes and 5 s of an H100."]}}